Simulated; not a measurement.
{"formula": "Zn2Si2AsP3", "space_group": "C2", "property": "point defect", "of": {"defect": "interstitial H"}, "method": {"name": "r²SCAN supercell at one k-point, searched from several starting structures in PBEsol, corrected for its size, and set against HSE06's band edges", "program": "VASP 6.6.1, with our DFT code for the band edges and the permittivity, and pydefect 0.10.1 for the correction", "known_error": "Hydrogen's levels were 0.07 eV from measured ones on average in eight semiconductors; formation energies were 0.5 eV off for Schottky and Frenkel pairs, nearly all in halides, and a like calculation of neutral oxygen vacancies was 0.8 eV off."}, "notes": ["Charges from +1 to −1 were calculated, in a supercell of 48 atoms whose images lie 10.1 Å apart. There, at one k-point, VASP relaxed 13 defect structures with PBEsol, and then, with r²SCAN, the best at each charge that the defect held. A relaxation stops, often at its first step in the second functional, once it is predicted to gain under 4 meV more in the first or 8 meV in the second, and that gain is counted. One that runs out of steps may have up to 50 meV left. The size correction (after Kumagai and Oba) uses a static permittivity of 11.5 to 11.6 by axis.", "H₂ is taken as no richer than at 1000 K and 1 bar, and all else is at 0 K.", "Only a few of its possible places were calculated, so a lower one may have been missed. Only the nearest neighbours are listed, so longer bonds may be left out.", "The remaining notes are on the crystal's structure and ground state.", "The gap in r²SCAN is typically 20 to 30% too narrow, by our tests."], "structure": {"cell": {"a": 11.867, "b": 5.424, "c": 5.443, "beta": 116.99}, "sites": [["Zn", "4c", 0.1287, 0, 0.8704], ["Si", "4c", 0.1269, 0.5136, 0.3824], ["As", "2a", 0, 0.2698, 0], ["P", "2b", 0, 0.7427, 0.5], ["P", "4c", 0.2499, 0.7595, 0.268]], "relaxed_in": "r²SCAN", "starting_structure": "a calculated one from the Materials Project"}, "values": {"host_band_gap_eV": 1.9, "stable_charges": [1, -1], "transition_levels": [{"charges": "+1/-1", "above_valence_band_eV": 1.15, "below_conduction_band_eV": 0.75}], "formation_energy_with_fermi_level_at_valence_band_top_eV": {"+1": 0.79, "-1": 3.08}, "formation_energy_with_fermi_level_in_mid_gap_eV": 1.74, "growth_for_these_energies": {"favours_the_defect": "most", "chemical_potentials_from_elements_at_0_K_eV": {"H": -0.71}, "in_equilibrium_with": ["H₂ gas at 1000 K and 1 bar"]}}, "ground_state": {"method": "r²SCAN", "program": "our DFT code", "energy_above_hull_meV_per_atom": 4, "magnetic_order": "none"}, "notes_on_the_results": {"notes": ["Aligned by the mean electrostatic potential, HSE06's valence-band top lies 0.30 eV below r²SCAN's, and its conduction-band bottom 0.10 eV above r²SCAN's, whose gap is 1.50 eV with the supercell's settings. Unless it is said below, a deep level stays put while those edges move, so its depth changes by that edge's shift.", "The level (+1/−1) takes more than one electron at once (negative U), and there the charge 0 lies 0.72 eV higher by a hydrogen-like estimate.", "At a charge of +1, it has 1 P at 1.39 Å. At a charge of −1, it has 1 Si at 1.53 Å."]}, "run_times": {"this_property": ["Our DFT code, r²SCAN single point (8 atoms, 60 k-points): 5 s on 4 vCPUs (Intel Xeon).", "Our DFT code, HSE06 single point with band energies (8 atoms, 5×5×5 k-mesh, bands at 3 k-points): 59 s on 16 vCPUs (Intel Xeon).", "Our DFT code, r²SCAN single point with band energies (8 atoms, 128 k-points, bands at 4 k-points): 8 s on 4 vCPUs (Intel Xeon).", "Our DFT code, r²SCAN DFPT Γ-point phonons, permittivity and Born charges with their ground state (8 atoms, 128 k-points, 320-point k-mesh for the field's response in a reduced basis): 3.0 min on 16 vCPUs (Intel Xeon).", "pydefect, finite-size charge corrections, 13 runs: 2 to 3 s each on 4 vCPUs (AMD EPYC), summing to 33 s.", "Its runs, timed or not, include those on the perfect crystal, and any on an element, but not those behind its hull of competing phases."]}}